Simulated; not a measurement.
{"formula": "CoTa2S5", "space_group": "Cmcm", "property": "band gap", "method": {"name": "HSE06, without phonons or spin–orbit coupling", "program": "dft", "known_error": "In our tests on 44 magnetic insulators of 3d metals, HSE06 missed the measured gap, mostly an edge of absorption, by 0.7 eV on average, and was usually too wide."}, "notes": ["HSE06's band edges were sought on its k-mesh, at points where the ground state's bands lie at or near their edges, and where its own levels pointed to a narrower gap. So a place that symmetry doesn't fix is usually taken from those bands, and is only rough.", "HSE06 can open a false gap in a magnetic chalcogenide, pnictide or intermetallic compound of V, Cr, Fe, Co or Ni that is really a metal, or make a real gap far too wide: in one of our tests three times the measured one.", "HSE06 with spin–orbit coupling isn't set up here for magnets.", "Spin–orbit coupling, which is left out, may change this gap.", "Coordinates of k are in the reciprocal axes of the conventional cell.", "The remaining notes are on the crystal's structure and ground state.", "r²SCAN+rVV10 can give a metal moments that are too large, or that the real one lacks, and can choose the wrong order."], "caution": "The crystal's structure or ground state is in some doubt; see the notes after the results.", "values": {"band_gap_eV": 0.25, "gap_type": "indirect", "valence_top_at": "near k = (0.13, 0, 0.44)", "conduction_bottom_at": "zone-boundary point k = (0, 0, 0.5)", "least_direct_gap_eV": 0.78, "least_direct_gap_at": "Γ", "band_gap_with_spin_orbit_eV": null}, "structure": {"cell": {"a": 3.359, "b": 12.354, "c": 15.127}, "sites": [["Co", "4c", 0, 0.1943, 0.25], ["Ta", "8f", 0, 0.2797, 0.6078], ["S", "4c", 0, 0.8171, 0.25], ["S", "8f", 0, 0.0825, 0.1354], ["S", "8f", 0, 0.3505, 0.05]], "relaxed_in": "r²SCAN+rVV10", "starting_structure": "a guess, made by putting other elements into another crystal's structure, and relaxing or resizing it with learned potentials"}, "ground_state": {"method": "r²SCAN+rVV10", "program": "dft", "energy_above_hull_meV_per_atom": 38, "band_gap_eV": 0.0, "band_gap_with_spin_orbit_eV": 0.0, "magnetic_order": "antiferromagnetic"}, "notes_on_the_results": {"notes": ["At their nearest, the two edges' k-points lie 0.25 Å⁻¹ apart.", "The remaining notes are on the crystal's structure and ground state.", "The ground state's bands, in r²SCAN+rVV10, touch or overlap only slightly, and that functional can close a real gap."]}, "run_times": {"this_property": ["HSE06 single point with band energies, 2 runs (16 atoms, 54 k-points, spin-polarised): 94 s (bands at 6 k-points) and 99 s (bands at 4 k-points) on 16 vCPUs (AMD EPYC).", "HSE06 single point with band energies (16 atoms, 54 k-points, bands at 6 k-points, spin-polarised): 1.8 min on 32 vCPUs (AMD EPYC).", "PBEsol+U single point, 4 runs (16 atoms, 12 k-points, spin-polarised): 10 to 14 s each on 4 vCPUs (AMD EPYC), summing to 50 s.", "PBEsol+U search for the lowest filling of the orbitals (16 atoms, 12 k-points, spin-polarised, light settings): 2.6 min on 4 vCPUs (AMD EPYC).", "Together these used 2.0 vCPU-hours."]}}